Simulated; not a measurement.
{"formula": "Sc4ZrNi", "space_group": "P4/mmm", "property": "orbital make-up of the electronic states", "method": {"name": "r²SCAN, with Löwdin's projections of the states", "program": "our DFT code", "known_error": "In our tests on 61 crystals, our DFT code and VASP agreed within 0.05 eV on a centre and 1 point on a share nine times in ten, but another choice of orbitals often changes a share by 10 to 60% of itself, and typically moves a centre by 0.1 eV, or by 0.3 for an early metal's d and 0.7 for a metal's p."}, "notes": ["Our DFT code projects the states on free atoms' orbitals, made orthogonal by Löwdin's method, and our own script averages over energy, so counts and shares are approximate.", "A shell's centre is the mean energy of the middle 80% of its filled states, over all its element's atoms, and its marks are the means around their 10% and 90% points. Its count includes its share of the bonds, so a formally empty shell has one too.", "Energies are from the Fermi level, and states are counted down to −12 eV, or −17 for Sc 3d and Zr 4d. A shell may have gaps between its marks, so its centre is a mean and needn't be a level. Weight in a distant band can pull a mark far out, and the centre too.", "Densities of states are of both spins, and are converged to about 5%, except beside narrow peaks and in dips. Those at the Fermi level are averaged over about 0.1 eV, so beside a steep edge they take in its tail.", "The rest of the states lies in shells that aren't named, such as most elements' outer s, or in no orbital, as between the atoms. Most metals' empty p shells aren't projected on, so their neighbours' counts and shares take in part of that weight.", "The d shell of Sc is wide enough to take in part of the neighbours' states, so its weight in the filled states and at the Fermi level can be too high."], "values": {"filled_shells": {"Sc 3d": {"electrons_per_atom": 1.8, "centre_eV": -1.29, "lower_mark_eV": -2.9, "upper_mark_eV": -0.2}, "Zr 4d": {"electrons_per_atom": 3.3, "centre_eV": -1.12, "lower_mark_eV": -2.2, "upper_mark_eV": -0.2}, "Ni 3d": {"electrons_per_atom": 8.9, "centre_eV": -2.23, "lower_mark_eV": -2.9, "upper_mark_eV": -1.2}}, "states_at_the_fermi_level_per_eV_per_atom": 1.15, "mean_states_per_eV_per_atom_in_ranges_from_the_fermi_level": {"−1.5 to 0 eV": 1.03, "−0.3 to 0 eV": 1.3, "0 to 0.3 eV": 1.19, "0 to 1.5 eV": 1.42}, "shares_at_the_fermi_level_percent": {"Sc 3d": 58, "Zr 4d": 16, "Ni 3d": 8, "the rest": 18}, "states_at_the_fermi_level_per_eV_per_atom_of_its_element": {"Sc 3d": 1.0, "Zr 4d": 1.08, "Ni 3d": 0.57}}, "structure": {"cell": {"a": 3.169, "c": 12.979}, "sites": [["Sc", "2g", 0, 0, 0.3826], ["Sc", "2h", 0.5, 0.5, 0.1767], ["Zr", "1a", 0, 0, 0], ["Ni", "1d", 0.5, 0.5, 0.5]], "relaxed_in": "r²SCAN", "starting_structure": "a calculated one from the Alexandria database"}, "ground_state": {"method": "r²SCAN", "program": "our DFT code", "energy_above_hull_meV_per_atom": 70, "magnetic_order": "none"}, "notes_on_the_results": {"notes": ["Within 1.5 eV of the Fermi level the density of states, per eV and atom and averaged over about 0.1 eV, is highest (2.07) at +0.85 eV. It stays above half of that from −0.38 to +1.13 eV. Within 1.5 eV of the Fermi level it is lowest (0.75) at −1.45 eV."]}, "run_times": {"this_property": ["Our DFT code, r²SCAN single point with density of states (6 atoms, 363 k-points, 2,205-point k-mesh for the density of states): 34 s on 4 vCPUs (AMD EPYC)."]}}